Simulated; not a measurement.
{"formula": "Rb4YPu3O12", "space_group": "Immm", "property": "magnetic ground state among collinear orders", "method": {"name": "r²SCAN+U (U = 1 eV on Pu)", "program": "dft", "known_error": "Our tests don't give its error for the magnetic order of a compound of Np or Pu, and it can choose the wrong order, or give one to a crystal that really has none."}, "notes": ["The moments are spins alone, and a site's is that within a sphere whose radius is about 0.4 of its atom's shortest bond.", "A label such as Pu3 counts that element's sites, in the structure's order.", "The values with spin–orbit coupling rest on a further run, with no atom moved and the spins started along c. All the others leave it out. A small change in an actinide's spin doesn't show that the coupling matters little.", "The moments on plutonium are the spins alone, without the orbital moment, which opposes the spin and is usually as large or larger. The real moments on plutonium, and their order, may be quite different, or they may vanish.", "With spin–orbit coupling a gap in r²SCAN+U is usually too narrow, so it needn't be nearer the real one than the gap without.", "With a U, an order of the f orbitals can distort a crystal far more than it really does."], "caution": "Some of these results are doubtful; see the notes after them.", "structure": {"cell": {"a": 8.601, "b": 8.604, "c": 8.611}, "sites": [["Rb", "8k", 0.25, 0.25, 0.25], ["Y", "2a", 0, 0, 0], ["Pu", "2b", 0, 0.5, 0.5], ["Pu", "2c", 0.5, 0.5, 0], ["Pu", "2d", 0.5, 0, 0.5], ["O", "4e", 0.2639, 0, 0], ["O", "4f", 0.2632, 0.5, 0], ["O", "4g", 0, 0.2669, 0], ["O", "4h", 0, 0.2552, 0.5], ["O", "4i", 0, 0, 0.2676], ["O", "4j", 0.5, 0, 0.2709]], "relaxed_in": "r²SCAN+U (U = 1 eV on Pu)", "starting_structure": "a calculated one from the Alexandria database"}, "values": {"magnetic_order": "antiferromagnetic", "kind_of_order_is_decided_in_this_method": true, "net_moment_μB_per_formula_unit": 0.0, "site_moments_μB": {"Pu3": [2.0, -2.0], "Pu1": [2.79, -2.79], "Pu2": [2.07, -2.07], "O4": [0.09, -0.09, 0.04, -0.04], "O2": [0.09, -0.09], "O6": [0.09, -0.09], "O3": [0.1, -0.1], "O1": [0.11, -0.11], "O5": [0.12, -0.12]}, "with_spin_orbit": {"sizes_of_spin_moments_μB": {"Pu": {"from": 1.85, "to": 2.6}}}, "without_it_on_the_same_k_points": {"sizes_of_spin_moments_μB": {"Pu": {"from": 2.0, "to": 2.79}}}, "list_of_orders": [{"order": "the ground state's order (spins opposed in half of the Pu2–Pu3 pairs at 4.30 Å, half of the Pu1–Pu2 pairs at 4.30 Å and all of the Pu1–Pu3 pairs at 4.31 Å)", "energy_meV_per_magnetic_atom": -2.7}, {"order": "spins opposed in half of the Pu2–Pu3 pairs at 4.30 Å, none of the Pu1–Pu2 pairs at 4.30 Å and half of the Pu1–Pu3 pairs at 4.31 Å", "energy_meV_per_magnetic_atom": -2.5}, {"order": "spins opposed in none of the Pu2–Pu3 pairs at 4.30 Å, none of the Pu1–Pu2 pairs at 4.30 Å and all of the Pu1–Pu3 pairs at 4.31 Å", "energy_meV_per_magnetic_atom": -2.1}, {"order": "spins opposed in all of the Pu2–Pu3 pairs at 4.30 Å, all of the Pu1–Pu2 pairs at 4.30 Å and all of the Pu1–Pu3 pairs at 4.31 Å", "energy_meV_per_magnetic_atom": -0.6}, {"order": "parallel spins", "energy_meV_per_magnetic_atom": 0}]}, "ground_state": {"method": "r²SCAN+U", "program": "dft", "energy_above_hull_meV_per_atom": 45}, "notes_on_the_results": {"notes": ["By their coarse meshes of k-points, the list's energies can be several meV off.", "The crystal's relaxation began in space group Im-3m with 20 atoms in the primitive cell, and didn't keep that symmetry.", "Spins are opposed in half of the Pu2–Pu3 pairs at 4.30 Å and in half of the Pu1–Pu2 pairs at 4.30 Å. The pairs that O bridges at over 140° are Pu–O–Pu at 4.30 Å (179 to 180°), 2/3 opposed.", "This is the lowest state found from 21 collinear starts. The list's distances and energies, per Pu, are from rougher runs with fewer k-points, on the structure relaxed from parallel spins. With the two compared states relaxed and with the full k-points, this state lies 3.5 meV per Pu below parallel spins. The list leaves out further states, from −2.0 up.", "The electrons with a U may settle in several states, and this is the lowest that a search found in this cell. The orbitals with a U have less symmetry than the starting structure, and the atoms were free to follow. A run that starts from free atoms' orbitals, with high parallel spins, ends instead in a metal. That lies 16 meV per atom above the lowest state that a search of the orbitals finds, with both on a starting guess that a learned potential had relaxed and DFT hadn't.", "The ground state's band edges weren't searched for again with spin–orbit coupling, so its gap with that may be too wide."]}}